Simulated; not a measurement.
{"formula": "PdAgAu14", "space_group": "Amm2", "property": "plasma frequency and Fermi velocity", "method": {"name": "r²SCAN", "program": "The DFT code and BoltzTraP2 26.3.1", "known_error": "In our tests on 28 metals, its plasma frequencies missed the measured ones by 13% in the median and were mostly too high, most of all in the magnets Fe and FeSn, at 1.7 and 2.6 times the measured."}, "notes": ["BoltzTraP2 interpolated the bands from 6444 irreducible k-points. The sums over the Fermi surface are at 300 K, without spin–orbit coupling. The plasma frequency is Drude's, unscreened. All electrons are taken to have one mean free path λ, which isn't calculated. Correlations that make electrons heavier are left out."], "structure": {"cell": {"a": 9.597, "b": 5.827, "c": 9.933}, "sites": [["Pd", "2a", 0, 0, 0], ["Ag", "2a", 0, 0, 0.5005], ["Au", "2b", 0.5, 0, 0.3418], ["Au", "2b", 0.5, 0, 0.8419], ["Au", "4c", 0.2462, 0, 0.1702], ["Au", "4c", 0.2488, 0, 0.6704], ["Au", "4d", 0, 0.2493, 0.7504], ["Au", "4e", 0.5, 0.2497, 0.0919], ["Au", "8f", 0.2471, 0.2491, 0.9214]], "relaxed_in": "r²SCAN", "starting_structure": "a calculated one from the Alexandria database"}, "values": {"plasma_frequency_eV": 6.97, "rms_fermi_velocity_1e5_m_per_s": 11.1, "resistivity_times_mean_free_path_1e-16_ohm_m2": 11.8, "lowest_plasma_frequency_eV": 6.65, "highest_plasma_frequency_eV": 7.26, "resistivity_times_mean_free_path_along_best_axis_1e-16_ohm_m2": 11.0, "resistivity_times_mean_free_path_along_worst_axis_1e-16_ohm_m2": 12.9}, "ground_state": {"method": "r²SCAN", "program": "dft", "energy_above_hull_meV_per_atom": 11, "magnetic_order": "none"}, "notes_on_the_results": {"notes": ["The plasma frequency is 7.26 eV along a, 7.01 along b and 6.65 along c, with a root mean square of 6.97. On their own k-mesh, these sums have 0.26 states per eV and atom at the Fermi level.", "The resistivity times λ is 11.0 × 10⁻¹⁶ Ω m² along a, 11.7 along b and 12.9 along c, with a harmonic mean of 11.8."]}, "run_times": {"this_property": ["r²SCAN single point with band energies, 25 runs (16 atoms, 180 k-points): from 25 s (bands at 154 k-points) to 6.2 min (bands at 592 k-points) on 16 vCPUs, summing to 56 min.", "BoltzTraP2, band interpolation and Boltzmann transport, 5 runs (16 atoms, 7 bands): from 11 s (60 irreducible k-points) to 35 s (2,371 irreducible k-points) on 4 vCPUs (AMD EPYC), summing to 88 s.", "BoltzTraP2, band interpolation and Boltzmann transport (16 atoms, 7 bands, 6,444 irreducible k-points): 2.4 min on 32 vCPUs (AMD EPYC).", "Together these used 16 vCPU-hours."]}}